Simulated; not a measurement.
{"title": "Diffusion of Ta through TiAl₃, by Al vacancies", "series": ["Guests in TiAl₃, on the Al site", "Ta in intermetallic compounds, on a host atom's site"], "method": "Plane-wave PAW DFT in our DFT code, in a neutral periodic cell of the ideal crystal, of fixed size, at 0 K, with no zero-point energy or spin–orbit coupling. The learned potential PET-MAD-S 1.6 proposed starting structures, and gives none of the values. r²SCAN relaxed them with quicker settings: a 2×2×2 k-mesh, a smearing of 0.2 eV, coarser grids, larger cores for a host's late metals, and plane waves that fade out around 390 eV. r²SCAN's energies are single points at those structures, on a 6×6×5 mesh (interpolated from a coarser one) with that cutoff at 390 eV and a search for lower electronic and magnetic states, and are extrapolated from a smearing of 0.1 eV to none. PBEsol, RPBE and optB86b-vdW gave single points on the coarse mesh, with spin only where r²SCAN has moments and with those structures stretched to each one's own lattice, and take r²SCAN's correction for the mesh. As a second code, VASP repeated r²SCAN's single points on the coarse mesh, at 600 eV and with its own PAW datasets, and takes the same correction. It's left out where its run seems to have lost the guest's moment, or didn't converge. Tantalum has 13 valence electrons.", "search": "The potential found 21 forms and tried 71 paths between them. r²SCAN then made 17 relaxations, screened the saddles that could matter by single points, and made 8 climbing-image elastic bands, from bent starts. No saddle's vibrations were calculated. The search allows one vacancy, within 5.2 Å of the guest, and at most one host atom on a wrong site, so it leaves out clusters of vacancies. This is diffusion through the perfect lattice, while in a real film grain boundaries are often much faster.", "definitions": "The migration barrier is the highest saddle of the lowest path found on which the guest can travel without end, over the defect's lowest form. The pair has to travel as a whole, so the vacancy must also get round the guest, or leave it and come back. A binding energy is positive where the two attract. The activation energies are the highest saddle over the lone guest on its site, with and without the cost of making the vacancy, and hold at low temperature while few guests are paired. But where a vacancy costs less than the binding energy, most guests on these sites are paired in equilibrium, so the one with equilibrium vacancies counts from the pair, and equals the migration barrier. Clusters aren't allowed for. A guest that prefers another sort of site has to pay that difference too. A removed host atom goes to a reservoir at either of two limits. Each is where the host meets that pure element (hexagonal close-packed Ti; face-centred cubic Al) or, if that comes first, where the other element's vacancies cost nothing. Each method has its own limits, which are named as in r²SCAN. These are outer bounds, which ignore antisites, the host's other compounds and any that the guest would form. A relaxation volume is by how much the defect would swell the crystal at a fixed shape (which the bulk modulus also assumes), and directions are on the conventional cell's three axes.", "known_errors": "Against measurements, the main method's activation energies with equilibrium vacancies, taken at a pure element's chemical potential or midway between the two and not at these records' narrower limits, were 51% off on average (2.25 eV, and at worst 101% too high, for Mo in MoSi₂) for 10 cases in TiC, ZrC, NbC, NiAl, MoSi₂, TiSi₂, CoSi₂ and TiN, and 9 were too high. That misses our mark for the values. The other functionals erred alike. The cell's size and the search's limits explain a part. The rest, which wasn't tested, is probably that real samples are off stoichiometry, and diffuse by clusters of defects or along boundaries. So diffusion in a real film may be many decades faster. The barrier wasn't checked apart from the other terms. In tests, a final mesh 1.6 times as dense moved 9 barriers by 0.01 eV on average (0.4% of their size, and 0.03 eV at most), and 21 vacancies' formation energies by 0.03 eV on average (1.4% of their size, and 0.13 eV at most). Cells of twice the size moved 14 barriers by 0.09 eV on average (3.0% of their size, and 0.39 eV at most), and 12 vacancies' formation energies by 0.07 eV on average (2.3% of their size, and 0.29 eV at most). VASP in our DFT code's place moved 7 barriers by 0.01 eV on average (0.3% of their size, and 0.02 eV at most), and 4 vacancies' formation energies by 0.01 eV on average (0.3% of their size, and 0.02 eV at most). The search can miss a lower path or form. Of 53 routes that a test searched again, twice as hard and with other potentials, 4 ended with a saddle or a resting form over 0.1 eV lower, and 2 with one that much higher, by up to 23% of the barrier. Binding energies are less sure in proportion. The denser mesh moved 7 of them by 0.03 eV on average (9% of their size, and 0.06 eV at most), and the larger cells moved 10 by 0.04 eV (10%, and 0.14 eV at most).", "doubts": ["Some of these results are doubtful; see the notes after them."], "host": {"name": "TiAl₃", "structure": "TiAl₃ type", "space_group": "I4/mmm (139)", "r²SCAN lattice constants, Å": [3.825, 3.825, 8.56], "r²SCAN bulk modulus, GPa": 115, "supercell": "108 sites, at least 11.48 Å from their images", "formation energy, eV per atom": {"r²SCAN": -0.43, "PBEsol": -0.4, "RPBE": -0.39, "optB86b-vdW": -0.4, "r²SCAN in VASP": -0.43}, "r²SCAN mean Bader charges, e": {"Ti": 0.9, "Al": -0.3}, "r²SCAN chemical potentials, in eV from the pure elements'": {"Ti-rich": {"Ti": 0.0, "Al": -0.58}, "Al-rich": {"Ti": -1.74, "Al": 0.0}}}, "values": {"migration barrier, eV": {"r²SCAN": 1.56, "PBEsol": 1.33, "RPBE": 1.29, "optB86b-vdW": 1.31, "r²SCAN in VASP": 1.55}, "vacancy's formation energy, eV": {"against pure Al": {"r²SCAN": 2.54, "PBEsol": 2.55, "RPBE": 2.28, "optB86b-vdW": 2.44, "r²SCAN in VASP": 2.55}, "Ti-rich": {"r²SCAN": 1.97, "PBEsol": 2.02, "RPBE": 1.76, "optB86b-vdW": 1.9, "r²SCAN in VASP": 1.97}, "Al-rich": {"r²SCAN": 2.54, "PBEsol": 2.55, "RPBE": 2.28, "optB86b-vdW": 2.44, "r²SCAN in VASP": 2.55}}, "activation energy with equilibrium vacancies, eV": {"Ti-rich": {"r²SCAN": 3.17, "PBEsol": 2.98, "RPBE": 2.75, "optB86b-vdW": 2.84, "r²SCAN in VASP": 3.18}, "Al-rich": {"r²SCAN": 3.75, "PBEsol": 3.52, "RPBE": 3.27, "optB86b-vdW": 3.38, "r²SCAN in VASP": 3.75}}, "binding energy of the lowest pair, eV": {"r²SCAN": 0.36, "PBEsol": 0.36, "RPBE": 0.3, "optB86b-vdW": 0.37, "r²SCAN in VASP": 0.34}, "activation energy at a fixed concentration of vacancies, eV": {"r²SCAN": 1.2, "PBEsol": 0.97, "RPBE": 0.99, "optB86b-vdW": 0.94, "r²SCAN in VASP": 1.2}, "the path's highest hop that moves the guest": {"in which": "the guest moves 1.68 Å", "its top over the lowest pair, eV": {"r²SCAN": 1.06, "PBEsol": 0.87, "RPBE": 0.91, "optB86b-vdW": 0.91, "r²SCAN in VASP": 1.05}}, "directions": "That barrier is for travel within the (0 0 1) plane or any equivalent. A vacancy that goes further than 5.2 Å from the guest wasn't tried, and might open more directions at that barrier.", "migration barrier in all three dimensions (an upper bound), eV": {"r²SCAN": 2.04, "PBEsol": 1.82, "RPBE": 1.78, "optB86b-vdW": 1.82, "r²SCAN in VASP": 2.02}, "agreement": "r²SCAN, PBEsol, RPBE and optB86b-vdW put the migration barrier from 1.29 to 1.56 eV, a spread of 17% of r²SCAN's value."}, "rates": {"about": "Each is log₁₀ of a rate in s⁻¹, as ν exp(−E/kT) with that functional's energy. ν is 4.5 THz, the frequency in a sine-shaped well of the limiting hop's r²SCAN height, length and mass. That leaves out the entropy and the number of equivalent hops, which can add two or more decades, and an error of 0.1 eV is 0.75 decades at 400 °C.", "one pair's passages over the highest saddle": {"100 °C": {"r²SCAN": -8.4, "PBEsol": -5.3, "RPBE": -4.8, "optB86b-vdW": -5.1}, "400 °C": {"r²SCAN": 1.0, "PBEsol": 2.7, "RPBE": 3.0, "optB86b-vdW": 2.8}, "800 °C": {"r²SCAN": 5.3, "PBEsol": 6.4, "RPBE": 6.6, "optB86b-vdW": 6.5}}}, "the lowest form, in r²SCAN": {"form": "The guest is on a site of Al, 0.16 Å from its centre. Empty or shared site: Ti (2.5 Å from the guest). An atom of Ti (3.6 Å from the guest) stands on a site of Al.", "guest's nearest atoms' distances, Å": {"Ti": [2.77, 2.77, 2.86, 3.6], "Al": [2.8, 2.8, 2.84, 2.84, 2.93, 2.93, 2.94, 2.94, 3.55]}, "guest's Bader charge, e": -0.34, "guest's Bader volume, Å³": 22.4, "guest's moment, μB": -0.02, "relaxation volume, Å³": -1.0, "atoms around the guest (x y z from it, Å)": "Ti -1.80 -2.11 0.00; Ti 2.07 1.84 0.00; Al -1.81 -0.13 -2.13; Al -1.81 -0.13 2.13; Al 0.16 1.83 -2.16; Al 0.16 1.83 2.16; Ti 2.00 -2.04 0.00; Al 2.03 -0.12 -2.10; Al 2.03 -0.12 2.10; Al 0.11 -2.05 -2.10; Al 0.11 -2.05 2.10"}, "the highest saddle, in r²SCAN": {"on a hop in which": "an atom of Al moves 2.48 Å", "that atom's nearest atoms' distances, Å": {"Al": [2.63, 2.68, 2.81, 2.91, 3.1], "Ti": [2.63, 2.64], "Ta": [2.84]}, "guest's nearest atoms' distances, Å": {"Al": [2.74, 2.75, 2.81, 2.84, 2.88, 2.89, 2.94, 2.95, 3.5], "Ti": [2.79, 2.83, 2.93, 2.97]}, "guest's Bader charge, e": -0.76, "guest's Bader volume, Å³": 23.1, "guest's moment, μB": 0.0, "relaxation volume, Å³": 2.0, "atoms around the guest (x y z from it, Å)": "Al 2.12 1.74 -0.03; Al -1.84 -2.04 0.00; Ti 0.17 1.72 -2.19; Al 0.14 1.72 2.21; Ti -1.76 -0.21 2.20; Al -2.67 0.94 0.00; Al 2.01 -2.06 -0.02; Al -1.79 -0.17 -2.26; Ti 2.04 -0.18 2.09; Al 0.13 -2.10 2.06; Al 2.05 -0.18 -2.11; Ti 0.12 -2.07 -2.12; Al 0.08 3.50 -0.01"}, "path": {"about": "Energies here are r²SCAN's with the quicker settings, over form A, which is the lowest with the final ones. These hops can be repeated without end, and each round advances the guest by 1.91 Å along [0 1 0] on average.", "forms": {"A": {"energy, eV": 0.0, "form": "The guest is on a site of Al, 0.16 Å from its centre. Empty or shared site: Ti (2.5 Å from the guest). An atom of Ti (3.6 Å from the guest) stands on a site of Al."}, "B": {"energy, eV": 0.92, "form": "The guest is on a site of Al, 0.51 Å from its centre. Empty site: Al (2.2 Å from the guest)."}, "C": {"energy, eV": 1.15, "form": "The guest is on a site of Al, 0.03 Å from its centre. Empty site: Al (3.8 Å from the guest)."}}, "hops": [{"from": "B", "to": "C", "in which": "an atom of Al moves 2.48 Å", "top, eV": 1.6}, {"from": "C", "to": "B", "in which": "an atom of Al moves 2.48 Å", "top, eV": 1.6}, {"from": "B", "to": "B", "in which": "the guest moves 1.68 Å", "top, eV": 1.1}]}, "notes_on_the_results": {"doubts": ["With the quicker settings r²SCAN also found a structure 0.36 eV under the lowest pair, in which two or more host atoms are on wrong sites. It isn't counted.", "A host atom's hop limits the path, and atoms can take wrong sites well under its top. Cycles with two host atoms on wrong sites weren't tried, so the barrier is an upper bound.", "The host's atoms are arranged otherwise in the lowest pair than round the lone vacancy. The other methods take r²SCAN's choice for each, which may itself make their binding energies differ."]}, "run_times": ["r²SCAN relaxation of the perfect supercell, in our DFT code (108 atoms): 36 s on 16 vCPUs (AMD EPYC).", "r²SCAN single points at the full cutoff, on the fine mesh with a search for lower electronic states, and on the coarse mesh, in our DFT code, 11 runs (107 to 108 atoms): 465 to 1,377 s each on 16 vCPUs (AMD EPYC).", "single points in PBEsol, RPBE, optB86b-vdW, in our DFT code, 4 runs (107 to 108 atoms): 55 to 3,123 s each on 8 vCPUs (AMD EPYC).", "relaxations of a reference crystal or molecule in each functional, in our DFT code, 8 runs (1 to 4 atoms): 5 to 43 s each on 8 vCPUs (AMD EPYC).", "a search for forms and paths with the learned potential PET-MAD-S 1.6, which only proposes structures (107 atoms): 1,304 s on 8 vCPUs (AMD EPYC).", "a stretch of the search for the lowest path, which is many r²SCAN relaxations and elastic bands, in our DFT code, 4 runs (107 atoms): 1,042 to 2,959 s each on 16 vCPUs (AMD EPYC, Intel Xeon).", "a search for single sites' forms with the learned potential PET-MAD-S 1.6, which only proposes structures, 2 runs (107 to 108 atoms): 101 to 367 s each on 4 vCPUs (AMD EPYC, Intel Xeon).", "r²SCAN relaxations of one site, in our DFT code, 2 runs (107 to 108 atoms): 139 to 272 s each on 8 vCPUs (AMD EPYC)."]}